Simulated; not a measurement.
{"formula": "Sc2MnAlC", "space_group": "P4/mmm", "property": "electric field gradients and quadrupole couplings", "method": {"name": "r²SCAN", "program": "dft", "known_error": "In our tests on 74 crystals, none a known magnet or with a U, 83 quadrupole couplings lay typically 10% from the measured ones, but small ones can be far off, and in four salts with nearly degenerate d orbitals Fe's Mössbauer splittings were mostly 1.6 to 3 times too large."}, "notes": ["The gradients are for atoms at rest. Vzz is the tensor's principal value of largest size. A coupling is the size of eQVzz/h, for the isotope's tabulated quadrupole moment Q (Stone, IAEA, INDC(NDS)-0833, 2021).", "The gradients are those of the magnetic state, whose order, uneven filling of the orbitals or slight distortion can give a site a gradient or an asymmetry that the structure's symmetry forbids. Where it makes a site's atoms differ, the largest is given. An NQR line leaves out the hyperfine field of that order, which would split it.", "The remaining notes are on the crystal's structure and ground state.", "r²SCAN can give a metal moments that are too large, or that the real one lacks, and can choose the wrong order."], "caution": "Some of these results are doubtful; see the notes after them.", "values": {"sites": {"Sc": {"Vzz_1e21_V_per_m2": -8.66, "asymmetry": 0.16, "isotope": "45Sc", "quadrupole_coupling_size_MHz": 46.1, "highest_NQR_line_MHz": 9.84}, "Mn": {"Vzz_1e21_V_per_m2": -12.3, "asymmetry": 0.0, "isotope": "55Mn", "quadrupole_coupling_size_MHz": 98.0, "highest_NQR_line_MHz": 29.4}, "Al": {"Vzz_1e21_V_per_m2": -1.14, "asymmetry": 0.0, "Vzz_axis": "along c", "isotope": "27Al", "quadrupole_coupling_size_MHz": 4.05, "highest_NQR_line_MHz": 1.22}, "C": {"Vzz_1e21_V_per_m2": -0.1, "asymmetry": 0.0}}}, "structure": {"cell": {"a": 4.506, "c": 3.955}, "sites": [["Sc", "2e", 0, 0.5, 0.5], ["Mn", "1a", 0, 0, 0], ["Al", "1c", 0.5, 0.5, 0], ["C", "1b", 0, 0, 0.5]], "relaxed_in": "r²SCAN", "starting_structure": "a calculated one from the Alexandria database"}, "ground_state": {"method": "r²SCAN", "program": "dft", "energy_above_hull_meV_per_atom": 4, "magnetic_order": "antiferromagnetic"}, "notes_on_the_results": {"notes": ["By Löwdin's projections, Al's p orbital along the axis of Vzz holds 0.93 electrons, and the two across it 0.92 each on average. These counts move charge from anions to cations, so they compare only between sites with like neighbours, and to about 0.03 electron. In our tests an imbalance of under 0.2 electron followed the gradient poorly.", "At Sc, Mn and C, a coarser mesh of k-points may change the gradient by up to a quarter, or by 0.04 × 10²¹ V/m² where it is small."]}, "run_times": {"this_property": ["r²SCAN single point with electric field gradients, 2 runs (10 atoms, spin-polarised): 16 s (1,152 k-points) and 22 s (2,366 k-points) on 16 vCPUs (AMD EPYC).", "r²SCAN single point (10 atoms, 576 k-points, spin-polarised): 14 s on 16 vCPUs (AMD EPYC).", "Together these used 14 vCPU-minutes."]}}